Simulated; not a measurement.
{"formula": "Cr(NH3)4ICl2", "space_group": "C2/m", "property": "magnetic ground state among collinear orders", "method": {"name": "r²SCAN+U+rVV10 (U = 1 eV on Cr)", "program": "dft", "known_error": "On oxides and halides with a U in our tests, it told rightly whether a magnet has a net moment or is an antiferromagnet in 158 of 184, missed measured ordered moments by 0.3 μB on average, and gave an order to 10 of 11 that really have none. Its competing phases and elements may have used any of our builds. Put on one zero, their energies agreed within 0.13 meV per atom in nine of ten, but about one magnetic run in fifty ended in another state."}, "notes": ["The moments are spins alone, and a site's is that within a sphere whose radius is about 0.4 of its atom's shortest bond.", "The values with spin–orbit coupling rest on a further run, with no atom moved and the spins started along c. All the others leave it out.", "In our tests on oxides, the gap in r²SCAN with a U missed measured ones by 0.5 eV on average, and was about as often too wide as too narrow.", "With spin–orbit coupling a gap in r²SCAN+U+rVV10 is usually too narrow, so it needn't be nearer the real one than the gap without."], "caution": "Some of these results are doubtful; see the notes after them.", "structure": {"cell": {"a": 9.803, "b": 8.453, "c": 5.906, "beta": 109.32}, "sites": [["Cr", "2a", 0, 0, 0], ["N", "8j", 0.1281, 0.1725, 0.2208], ["H", "8j", 0.0903, 0.203, 0.3561], ["H", "8j", 0.1369, 0.2751, 0.1359], ["H", "8j", 0.2319, 0.133, 0.2983], ["I", "2d", 0, 0.5, 0.5], ["Cl", "4i", 0.1604, 0, 0.7813]], "relaxed_in": "r²SCAN+U+rVV10 (U = 1 eV on Cr)", "starting_structure": "a calculated one from the Materials Project"}, "values": {"magnetic_order": "antiferromagnetic", "kind_of_order_is_decided_in_this_method": false, "net_moment_μB_per_formula_unit": 0.0, "site_moments_μB": {"Cr": [2.54, -2.54]}, "with_spin_orbit": {"sizes_of_spin_moments_μB": {"Cr": 2.54}}, "without_it_on_the_same_k_points": {"sizes_of_spin_moments_μB": {"Cr": 2.54}}, "list_of_orders": [{"order": "the ground state's order (spins opposed in all of the Cr–Cr pairs at 5.91 Å and all at 6.47 Å)", "energy_meV_per_magnetic_atom": -0.4}, {"order": "spins opposed in none of the Cr–Cr pairs at 5.91 Å and all at 6.47 Å", "energy_meV_per_magnetic_atom": -0.2}, {"order": "spins opposed in all of the Cr–Cr pairs at 5.91 Å and half at 6.47 Å", "energy_meV_per_magnetic_atom": -0.2}, {"order": "spins opposed in all of the Cr–Cr pairs at 5.91 Å and none at 6.47 Å", "energy_meV_per_magnetic_atom": -0.2}, {"order": "parallel spins", "energy_meV_per_magnetic_atom": 0}]}, "ground_state": {"method": "r²SCAN+U+rVV10", "program": "dft", "energy_above_hull_meV_per_atom": 0}, "notes_on_the_results": {"notes": ["By their coarse meshes of k-points, the list's energies can be several meV off.", "The lowest orders that were compared lie within 1 meV per magnetic atom of each other, so in this method the crystal would order only below about 10 K, if at all, unless other pairs of spins couple more strongly.", "The magnetic order is undecided, since the lowest states are too close to rank with confidence. One of them has a net moment of 3.0 μB per formula unit, and the values are for another. Spins are opposed in all of the Cr–Cr pairs at 5.91 Å and in all at 6.47 Å.", "This is the lowest state found from 11 collinear starts. The list's distances and energies, per Cr, are from rougher runs with fewer k-points, on the structure relaxed from parallel spins. With the full k-points, and relaxed only where that promised a gain, this state lies 0.4 meV per Cr below parallel spins. Relaxing this order promised next to no gain, so its structure is the one to which the parallel start relaxed. The gap depends on the order: in r²SCAN+U+rVV10 and on the same k-points, another state, with a net moment of 3.0 μB per formula unit, has a gap that is 0.11 eV narrower. The list leaves out further states, from −0.2 up."]}}